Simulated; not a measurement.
{"formula": "La5ZnTe4", "space_group": "I4/m", "property": "surface energy and work function", "of": {"face": "(1 1 0)", "termination": "LaTe, with Te at 1.33 Å beneath it as cut"}, "method": {"name": "r²SCAN+rVV10 on a slab", "program": "dft", "known_error": "In our r²SCAN tests, work functions were 0.2 eV too low on average and up to 0.7 (37 faces of 16 crystals), and five elements' mean surface energies within 21% of measurement; compounds' are untested."}, "notes": ["The surface stress is rough: in our test on one face of a metal, it went from 0.8 to 1.9 N/m with the mesh and the thickness.", "The cut breaks 13.0 La–Te (3.22 to 3.26 Å) bonds per nm², for the two new faces together.", "The slab is bare and stoichiometric. A learned potential (PET-OMat) chose its cut and starting positions, from which r²SCAN+rVV10 relaxed it. A reconstruction may have been missed, and no other thickness was tried.", "The values leave out spin–orbit coupling."], "values": {"surface_energy_J_per_m2": 0.79, "work_function_eV": 3.03, "tensile_surface_stress_averaged_over_directions_N_per_m": 0.7, "outer_atoms_move_out_from_slab_middle_A": {"La": -0.23, "Te": 0.14}}, "structure": {"cell": {"a": 10.152, "c": 6.431}, "sites": [["La", "2a", 0, 0, 0], ["La", "8h", 0.2103, 0.4018, 0], ["Zn", "2b", 0, 0, 0.5], ["Te", "8h", 0.0951, 0.6968, 0]], "relaxed_in": "r²SCAN+rVV10", "starting_structure": "a calculated one from the Alexandria database", "slab": {"atoms": 20, "thickness_A": 14.4, "surface_cell": {"a": 6.43, "b": 7.87, "gamma": 65.9}}}, "ground_state": {"method": "r²SCAN+rVV10", "program": "dft", "energy_above_hull_meV_per_atom": 11, "magnetic_order": "none"}, "run_times": {"this_property": ["The learned potential PET-OMat, first guess at the structure, which DFT may not use (10 atoms): 8 s on 4 vCPUs (AMD EPYC).", "The learned potential PET-OMat, screening and relaxations of candidate slabs, 3 runs (at most 112 atoms): from 39 s (1 face) to 3.1 min (14 faces) on 16 vCPUs (AMD EPYC), summing to 4.6 min.", "r²SCAN+rVV10 relaxation in a fixed cell, 5 runs (cell with vacuum): from 25 s (20 atoms, 36 k-points, 4 steps) to 3.4 min (60 atoms, 12 k-points, 5 steps) on 16 vCPUs, summing to 12 min.", "r²SCAN+rVV10 single point, 9 runs: from 57 s (10 atoms, 756 k-points) to 3.3 min (60 atoms, 27 k-points, cell with vacuum) on 16 vCPUs, summing to 16 min.", "Together these used 8.5 vCPU-hours.", "These runs were for 5 cuts of its faces together."]}}